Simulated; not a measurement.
{"formula": "ZrMnNi", "space_group": "Imma", "property": "magnetic ground state among collinear orders", "method": {"name": "r²SCAN", "program": "dft", "known_error": "On metals of V to Ni other than oxides and halides in our tests, it told rightly whether a magnet has a net moment or is an antiferromagnet in 82 of 96, made strong magnets' net moments 14% too large on average, and gave moments to 13 of 22 that have no magnetic order. Its competing phases and elements may have used any of our builds. Put on one zero, their energies agreed within 0.13 meV per atom in nine of ten, but about one magnetic run in fifty ended in another state."}, "notes": ["The moments are spins alone, and a site's is that within a sphere whose radius is about 0.4 of its atom's shortest bond.", "Moments that are too large can reverse the polarisation's sign, as they do in iron.", "In our tests r²SCAN made most magnetic metals' net moments too large, a few by over half. A weak moment can be several times too large, and even a large one may not be real.", "r²SCAN's large moments on Mn made several metals' volumes over 5% too large in our tests."], "caution": "Some of these results are doubtful; see the notes after them.", "structure": {"cell": {"a": 5.054, "b": 5.158, "c": 7.013}, "sites": [["Zr", "4e", 0, 0.25, 0.6232], ["Mn", "4a", 0, 0, 0], ["Ni", "4c", 0.25, 0.25, 0.25]], "relaxed_in": "r²SCAN", "starting_structure": "a calculated one from the Alexandria database"}, "values": {"magnetic_order": "ferrimagnetic", "kind_of_order_is_decided_in_this_method": true, "net_moment_μB_per_formula_unit": 2.7, "magnetisation_T": 0.69, "site_moments_μB": {"Zr": -0.63, "Mn": 3.26, "Ni": 0.49}, "spin_polarisation_at_fermi_level_percent": -13, "list_of_orders": [{"order": "parallel spins on Mn with Zr opposed", "energy_meV_per_magnetic_atom": 0}, {"order": "spins opposed in none of the Mn–Mn pairs at 2.58 Å and 1/4 at 4.32 Å", "energy_meV_per_magnetic_atom": 64}, {"order": "spins opposed in half of the Mn–Mn pairs at 2.58 Å and half at 4.32 Å", "energy_meV_per_magnetic_atom": 74}, {"order": "spins opposed in none of the Mn–Mn pairs at 2.58 Å and half at 4.32 Å", "energy_meV_per_magnetic_atom": 109}, {"order": "spins opposed in all of the Mn–Mn pairs at 2.58 Å and half at 4.32 Å", "energy_meV_per_magnetic_atom": 127}]}, "ground_state": {"method": "r²SCAN", "program": "dft", "energy_above_hull_meV_per_atom": 5}, "notes_on_the_results": {"notes": ["By their coarse meshes of k-points, the list's energies can be several meV off.", "The polarisation is averaged over about 0.1 eV, and is negative since it favours the minority spin.", "Learned potentials relaxed some other structures of this formula and put them higher, and DFT didn't calculate them, so one may still be lower.", "This is the lowest state found from 11 collinear starts. The list's distances and energies, per Mn, are from rougher runs with fewer k-points, on the structure relaxed from parallel spins. With the two compared states relaxed and with the full k-points, the best other state of short period whose large spins aren't parallel (spins opposed in none of the pairs at 2.58 Å and half at 4.32 Å) lies 106 meV per Mn higher. An order that turns over less often, as with two layers up and two down, or unevenly, as with one spin in four, lies closer to parallel spins, at +56 meV per Mn with the full k-points, but isn't counted as the best other state. At least one more order whose period is longer than the shortest in its direction lies closer too, and isn't counted either. The list leaves out further states, from +135 up."]}}